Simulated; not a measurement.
{"formula": "Ca2YNbO6", "space_group": "P2_1/c", "property": "Seebeck coefficient against doping and temperature", "of": {"carriers": "holes"}, "method": {"name": "Boltzmann equation at a constant relaxation time, on HSE06's bands with spin–orbit coupling, as our own script fitted them to its levels and r²SCAN's", "program": "Our DFT code and BoltzTraP2 26.3.1", "known_error": "In our only tests with gaps over 1 eV in r²SCAN, on three oxides and TiCoSb, whose gaps reach 2.2 eV, it fell short of all 14 measured coefficients, typically by a third. Our checks add no k-points between the lines that a note describes, so a value can occasionally be off by several times what they show, above all where many bands cross near an edge, as in a supercell."}, "notes": ["Each mass is that of one parabolic band with as many holes and the same conductivity or Seebeck coefficient.", "The values without an axis are for grains of all orientations side by side. In so low a symmetry the axes are the conductivity's principal ones, which are found anew at each doping and temperature.", "While one sign of carrier conducts, the coefficient depends on how the relaxation time changes with energy, and not on its length. The second set of values has scattering in proportion to the density of states, which in doped crystals missed measurements by more, nearly always falling short, and sometimes had the wrong sign.", "Doping only moves the Fermi level in the static crystal's bands, which is crude at 10²¹ per cm³. Phonon drag and polarons are left out, and whether the crystal can be so doped or so heated isn't calculated.", "The remaining notes are on the crystal's structure and ground state.", "In a wide-gap oxide of Ti, V, Nb, Ta, Mo or W, the gap in r²SCAN is typically 0 to 15% below the measured edge of absorption, by our tests."], "caution": "Some of these results are doubtful; see the notes after them.", "structure": {"cell": {"a": 5.582, "b": 5.817, "c": 9.787, "beta": 124.66}, "sites": [["Ca", "4e", 0.2618, 0.0546, 0.7465], ["Y", "2a", 0, 0, 0], ["Nb", "2d", 0.5, 0, 0.5], ["O", "4e", 0.1531, 0.0489, 0.2666], ["O", "4e", 0.2655, 0.6835, 0.0548], ["O", "4e", 0.3877, 0.2148, 0.0663]], "relaxed_in": "r²SCAN", "starting_structure": "a calculated one from the Materials Project"}, "values": {"net_doping_per_cm3": [1e+18, 1e+19, 1e+20, 1e+21], "seebeck_coefficient_microvolt_per_K": {"300 K": [767, 569, 371, 179], "600 K": [832, 633, 435, 238], "900 K": [871, 672, 474, 276]}, "seebeck_coefficient_with_scattering_by_density_of_states_microvolt_per_K": {"300 K": [724, 526, 330, 144], "600 K": [799, 601, 403, 207], "900 K": [841, 642, 444, 247]}, "seebeck_coefficient_by_axis_microvolt_per_K": {"best conducting": {"300 K": [756, 558, 360, 168], "600 K": [819, 621, 422, 225], "900 K": [853, 654, 456, 258]}, "second": {"300 K": [793, 595, 396, 200], "600 K": [850, 652, 453, 255], "900 K": [894, 696, 498, 301]}, "third": {"300 K": [800, 602, 404, 211], "600 K": [862, 664, 466, 267], "900 K": [902, 704, 506, 308]}}, "conductivity_over_relaxation_time_1e18_per_ohm_m_s": {"300 K": [0.0067, 0.067, 0.66, 6.2], "600 K": [0.005, 0.05, 0.49, 4.7], "900 K": [0.0039, 0.039, 0.38, 3.7]}, "conductivity_over_relaxation_time_by_axis_1e18_per_ohm_m_s": {"best conducting": {"300 K": [0.014, 0.14, 1.4, 13], "600 K": [0.0097, 0.097, 0.97, 9.1], "900 K": [0.0071, 0.071, 0.7, 6.7]}, "second": {"300 K": [0.0032, 0.032, 0.32, 3.3], "600 K": [0.0028, 0.028, 0.28, 2.8], "900 K": [0.0024, 0.024, 0.24, 2.4]}, "third": {"300 K": [0.0024, 0.024, 0.24, 2.5], "600 K": [0.0023, 0.023, 0.23, 2.3], "900 K": [0.0021, 0.021, 0.21, 2.1]}}, "fermi_level_below_the_valence_band_top_eV": {"300 K": [-0.17, -0.11, -0.05, 0.02], "600 K": [-0.4, -0.28, -0.16, -0.03], "900 K": [-0.64, -0.46, -0.28, -0.1]}, "conductivity_mass_in_electron_masses": {"300 K": [4.2, 4.2, 4.3, 4.5], "600 K": [5.7, 5.7, 5.7, 6.0], "900 K": [7.3, 7.3, 7.3, 7.6]}, "seebeck_mass_in_electron_masses": {"300 K": [8.3, 8.3, 8.3, 8.0], "600 K": [6.9, 6.9, 6.8, 6.6], "900 K": [6.2, 6.2, 6.2, 6.0]}, "highest_power_factor_over_relaxation_time_1e10_W_per_m_K2_s": {"300 K": 20, "600 K": 27, "900 K": 28}, "doping_at_that_power_factor_per_cm3": {"300 K": 1e+21, "600 K": 1e+21, "900 K": 1e+21}, "seebeck_coefficient_at_that_power_factor_microvolt_per_K": {"300 K": 179, "600 K": 238, "900 K": 276}, "gap_of_these_bands_eV": 5.03}, "ground_state": {"method": "r²SCAN", "program": "our DFT code", "energy_above_hull_meV_per_atom": 10, "magnetic_order": "none"}, "notes_on_the_results": {"notes": ["The bands are r²SCAN's, corrected by a fit to HSE06's own levels at 38 k-points. Near the edges the fit misses a point that is left out of it by about 7 meV, on average.", "The bands have a gap of 5.03 eV, against a gap of 3.96 eV in r²SCAN with spin–orbit coupling.", "Within 0.3 eV of their top, the valence bands have maxima at the zone-boundary point k = (0.5, 0, 0) (one valley), at the zone-boundary point k = (0, 0.5, 0.5) (one valley, 0.04 eV lower), at Γ (one valley, 0.07 eV lower), at the zone-boundary point k = (0.5, 0, 0) (one valley, 0.09 eV lower) and further off at other points. Here k is in the reciprocal axes of the conventional cell. Valleys with a barrier of under 15 meV between them count as one. Where two bands cross, the interpolation can make the crossing look like a valley.", "The sums count the calculated bands' states within 1.2 eV of the band edges, with BoltzTraP2's limit on the Fermi function's argument (fd._FD_XMAX) set to 60. For the second set, our script finds the mean squared velocity at each energy in bins of 0.005 meV, on up to eight randomly shifted k-meshes.", "BoltzTraP2 interpolated the bands from 679 k-points that symmetry leaves distinct, and misses further points near the edges by about 2 meV. The crystal's lattice planes lie up to 8.0 Å apart, so each k-point near a band edge was put on a line of 12 across the zone, at right angles to those planes. As a check, the sums were repeated with lines of half as many, and with a Fourier series that is smoother from one line to the next, each time with other random shifts. That changes the given tables of Seebeck coefficients and conductivities by 4% or less, with a coefficient's size taken as at least 86 μV/K and at most 500.", "The highest power factor is sought among the dopings of 10¹⁷ to 10²¹ per cm³ that give the coefficient the carriers' own sign, and leave the Fermi level within 0.5 eV of the gap. At 300, 600 and 900 K it is still rising at one of those limits.", "The remaining notes are on the crystal's structure and ground state.", "An estimate puts this formula's other structure higher. It rests on a stored DFT result in VASP's r²SCAN, shifted by a fit to the scale of our DFT code's r²SCAN. Only the shift depends on a structure that a learned potential relaxed."]}, "run_times": {"this_property": ["Our DFT code, r²SCAN+SOC single point with band energies, 7 runs (20 atoms, 36 k-points): from 15 s (bands at 4 k-points) to 95 s (bands at 75 k-points) on 16 vCPUs (Intel Xeon), summing to 5.5 min.", "Gaussian-process model of a hybrid's correction to the bands, 3 runs: 2 s each on 4 vCPUs (AMD EPYC), summing to 6 s.", "Our DFT code, HSE06+SOC single point with band energies, 3 runs (20 atoms, 18 k-points, light settings): from 62 s (bands at 9 k-points) to 2.4 min (bands at 12 k-points) on 16 vCPUs, summing to 5.8 min.", "Our DFT code, r²SCAN+SOC single point with band energies, 5 runs (20 atoms, 36 k-points): from 51 s (bands at 90 k-points) to 2.0 min (bands at 91 k-points) on 16 vCPUs (Intel Xeon), summing to 7.7 min.", "BoltzTraP2, band interpolation and Boltzmann transport, 3 runs (20 atoms, 23 bands): from 30 s to 37 s (both of those: 679 irreducible k-points) on 4 vCPUs (AMD EPYC), summing to 1.7 min.", "BoltzTraP2, band interpolation and search for valleys (20 atoms, 23 bands, 232 irreducible k-points): 3 s on 4 vCPUs (AMD EPYC).", "Together these used 5.2 vCPU-hours."]}}